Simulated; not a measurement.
{"formula": "CrPaSe4", "space_group": "C2/c", "property": "magnetic ordering temperature, exchange couplings and magnons", "method": {"name": "r²SCAN fit to collinear orders' energies, with a classical Monte Carlo", "program": "The DFT code and UppASD 6.0.2", "known_error": "On insulators in our tests, it came within a quarter of the measured ordering temperature for 8 of 17, and was mostly too high."}, "notes": ["The couplings are from the energies of collinear orders, with the relaxed crystal held. 13 runs were made, in cells of up to 24 atoms. The k-meshes have 36 to 75 points.", "The Curie–Weiss temperature is much rougher than an ordering temperature, and can have the wrong sign where couplings compete.", "With the same couplings, quantum spins S would have mean-field and Curie–Weiss temperatures (S + 1)/S times as large as these classical ones.", "For Cr, Mn, Fe and Ni, r²SCAN's couplings are about 1.2 to 2.2 times too strong (judging by Alaei et al., arXiv:2504.15764). Classical spins order too low, which partly hides that in the temperature.", "The values leave out spin–orbit coupling.", "The remaining notes are on the crystal's structure and ground state.", "Few compounds of Pa have been made, so a missing competing phase is likelier than usual.", "r²SCAN can choose the wrong magnetic order, or give one to a crystal that really has none."], "caution": "Some of these results are doubtful; see the notes after them.", "values": {"curie_temperature_K": null}, "structure": {"cell": {"a": 8.148, "b": 13.519, "c": 6.403, "beta": 127.12}, "sites": [["Cr", "4e", 0, 0.0741, 0.25], ["Pa", "4e", 0, 0.6358, 0.25], ["Se", "8f", 0.1456, 0.2137, 0.1468], ["Se", "8f", 0.2505, 0.036, 0.7354]], "relaxed_in": "r²SCAN", "starting_structure": "a calculated one from the Alexandria database"}, "ground_state": {"method": "r²SCAN", "program": "dft", "energy_above_hull_meV_per_atom": 44, "magnetic_order": "ferromagnetic"}, "notes_on_the_results": {"notes": ["The fit is too poor for any of the figures below to be given as a value. Such a misfit comes from couplings of more than two spins, from orbitals that are filled differently in different orders, or from longer couplings than could be fitted.", "They are fitted to E = −Σ J e·e over pairs of unit vectors, so a positive J favours parallel spins. There are 5 couplings, out to 7.0 Å, which take in those of longer bonds. Of the couplings, 3 are too small to tell from none, and taken as none. The fit misses the energies by 2.3 meV per spin, where those energies span 26 meV per spin. The spins are Cr 3.0 μB, by the orders' net moments.", "The chief couplings in meV, each with the first atom's number of such neighbours: Cr–Cr +10.5 (2 at 3.78 Å), +2.3 (2 at 5.81 Å).", "All of one atom's couplings add up to: Cr +25.6 meV.", "In the model this order is stable against every small turn, so no spiral, canting or other order lies lower.", "In a classical Monte Carlo (UppASD) it orders at 49 K, against 99 K in mean field. The Curie–Weiss temperature is +99 K for these classical spins.", "Magnons, by UppASD's linear spin-wave theory without anisotropy: their band is 34 meV wide, and the stiffness D of ħω = Dq² is 41 meV Å², the geometric mean of three principal values that run from 16 to 73. That is an exchange stiffness A of 0.35 pJ/m.", "The remaining notes are on the crystal's structure and ground state.", "The gap depends on the magnetic order: on the k-points of the final runs in r²SCAN, an order with opposed spins at +6.1 meV per Cr has a gap about 0.3 eV wider than the given order's.", "Without a U, the gap in r²SCAN of a compound with moments on an open d shell can be several times too narrow."]}, "run_times": {"this_property": ["r²SCAN single point, 2 runs (12 atoms, 75 k-points, spin-polarised): 53 to 69 s each on 4 vCPUs (Intel Xeon).", "r²SCAN single point, 11 runs (24 atoms, spin-polarised): from 28 s (36 k-points) to 1.9 min (40 k-points) on 16 vCPUs (Intel Xeon), summing to 8.5 min.", "UppASD, classical Heisenberg Monte Carlo temperature scan with the model's ground state and spin waves (2 spins and 4 couplings per cell, supercells of some thousands of spins): 52 s on 16 vCPUs (AMD EPYC).", "Together these used 2.6 vCPU-hours."]}}